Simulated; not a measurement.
{"formula": "K2LaInI6", "space_group": "R3", "property": "Bader charges", "method": {"name": "r²SCAN+rVV10, with Bader's analysis of the density", "program": "our DFT code", "known_error": "In our tests on over 100 crystals, our DFT code's and VASP's mean charges of an element differed by 0.01 e in the median, and by about 0.3 e at most, in perchlorates, where our DFT code's match a calculation with all the electrons."}, "notes": ["A Bader charge is not an oxidation state: in a salt it's usually smaller, and in an alloy it also counts how the atoms share the space.", "Our own script averages the atoms' charges, and gives any maximum of the density on a bond between two like atoms of a non-metal or metalloid to those atoms.", "The values leave out spin–orbit coupling.", "The remaining notes are on the crystal's structure and ground state.", "The gap of a halide in r²SCAN+rVV10 is typically 25 to 35% too narrow, by our tests.", "With spin–orbit coupling a gap in r²SCAN+rVV10 is usually too narrow, so it needn't be nearer the real one than the gap without."], "values": {"mean_charges_e": {"K": 0.84, "La": 1.89, "In": 0.66, "I": -0.71}, "mean_basin_volumes_Å3": {"K": 23.2, "La": 23.3, "In": 32.1, "I": 57.5}}, "structure": {"cell": {"a": 8.644, "c": 21.901}, "sites": [["K", "3a", 0, 0, 0], ["K", "3a", 0, 0, 0.4853], ["La", "3a", 0, 0, 0.692], ["In", "3a", 0, 0, 0.2014], ["I", "9b", 0.0052, 0.384, 0.4369], ["I", "9b", 0.049, 0.6781, 0.2691]], "relaxed_in": "r²SCAN+rVV10", "starting_structure": "a calculated one from the Alexandria database"}, "ground_state": {"method": "r²SCAN+rVV10", "program": "our DFT code", "energy_above_hull_meV_per_atom": 74, "magnetic_order": "none"}, "notes_on_the_results": {"notes": ["The basins leave out 5% of the cell, where the density is under 0.001 electrons per bohr³."]}, "run_times": {"this_property": ["Our DFT code, r²SCAN+rVV10 single point with Bader charges (10 atoms, 98 k-points): 73 s on 4 vCPUs (Intel Xeon)."]}}